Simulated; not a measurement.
{"formula": "Sc2ZrAlC", "space_group": "P4/mmm", "property": "relaxed structure and formation energy", "method": {"name": "r²SCAN", "program": "dft", "known_error": "On alloys and other crystals with few anions or none in our tests, it missed measured formation enthalpies by 0.05 eV per atom and volumes by 1.5% on average. Its competing phases and elements may have used any of our builds. Put on one zero, their energies agreed within 0.13 meV per atom in nine of ten, but about one magnetic run in fifty ended in another state."}, "notes": ["A learned potential took the relaxation's first steps, and DFT finished it. No distortion of lower symmetry was looked for, except any that an order of spins or orbitals brings, so the crystal may be unstable against one.", "The hull is built from a list of measured and predicted phases of these elements, in the same method. Most of those were relaxed by a learned potential and then loosely by DFT, which in a few left the potential's cell as it was.", "In our tests the cohesive energies of 22 transition metals missed by 0.4 eV per atom on average, and a compound carries its elements' errors in proportion.", "The states at the Fermi level are averaged over about 0.1 eV.", "Our list of phases has no other structure of this formula, so none was compared."], "values": {"formation_energy_eV_per_atom": -0.678, "energy_above_hull_meV_per_atom": 12, "cohesive_energy_eV_per_atom": 5.67, "band_gap_eV": 0.0, "states_at_fermi_level_per_eV_per_atom": 0.38, "unenhanced_sommerfeld_coefficient_mJ_per_K2_per_mol_of_atoms": 0.9, "density_g_per_cm3": 4.02, "volume_Å3_per_atom": 18.2, "magnetic_order": "none", "dimensions_of_bonding": 3, "is_polar": false, "nearest_neighbours_Å": {"Sc–C": 2.24, "Zr–C": 2.28, "Zr–Al": 3.16}, "neighbours": {"Sc": "2 C at 2.24 Å (180° apart), 4 Sc at 3.16 Å, 4 Zr at 3.19 Å and 4 Al at 3.19 Å", "Zr": "2 C at 2.28 Å (180° apart), 4 Al at 3.16 Å and 8 Sc at 3.19 Å", "Al": "4 Zr at 3.16 Å and 8 Sc at 3.19 Å [cuboctahedron]", "C": "4 Sc at 2.24 Å and 2 Zr at 2.28 Å [CSc₄Zr₂ octahedron]"}, "lowest_mixture_of_other_formulas": [{"formula": "Sc3AlC", "space_group": "Pm-3m", "share_of_atoms": 0.667, "formation_energy_eV_per_atom": -0.695, "structure_is_from": "the Materials Project"}, {"formula": "Zr3C2", "space_group": "Fddd", "share_of_atoms": 0.167, "formation_energy_eV_per_atom": -0.885, "structure_is_from": "OQMD"}, {"formula": "Zr4Al3", "space_group": "P6/mmm", "share_of_atoms": 0.14, "formation_energy_eV_per_atom": -0.512, "structure_is_from": "the Materials Project"}, {"formula": "Zr3Al", "space_group": "Pm-3m", "share_of_atoms": 0.027, "formation_energy_eV_per_atom": -0.309, "structure_is_from": "the Materials Project"}], "energy_above_that_mixture_meV_per_atom": 12}, "structure": {"cell": {"a": 4.472, "c": 4.55}, "sites": [["Sc", "2e", 0, 0.5, 0.5], ["Zr", "1a", 0, 0, 0], ["Al", "1c", 0.5, 0.5, 0], ["C", "1b", 0, 0, 0.5]], "relaxed_in": "r²SCAN", "before_relaxation": {"source": "a calculated one from the Alexandria database", "space_group": "P4/mmm", "cell": {"a": 4.481, "c": 4.568}, "sites": [["Sc", "2e", 0, 0.5, 0.5], ["Zr", "1a", 0, 0, 0], ["Al", "1c", 0.5, 0.5, 0], ["C", "1b", 0, 0, 0.5]]}}, "notes_on_the_results": {"notes": ["The formation energy is relative to hcp Sc (ferromagnetic in r²SCAN, unlike the real metal; the moments lower that metal by about 40 meV per Sc atom), ω-Zr (lower in r²SCAN than its usual form), fcc Al and graphite.", "No lower state came from starting with parallel or opposed spins."]}, "run_times": {"relaxation_and_ground_state": ["The learned potential PET-MAD, first guess at the structure, which DFT may not use (5 atoms): 10 s on 4 vCPUs (AMD EPYC).", "r²SCAN single point, 14 runs: from 5 s (5 atoms, 320 k-points, light settings) to 15 s (10 atoms, 160 k-points, spin-polarised, light settings) on 4 vCPUs (AMD EPYC), summing to 2.1 min.", "r²SCAN relaxation (5 atoms, 392 k-points, 4 steps): 11 s on 4 vCPUs (AMD EPYC).", "r²SCAN single point with band energies (5 atoms, 490 k-points, bands at 228 k-points): 10 s on 4 vCPUs (AMD EPYC).", "Together these used 10 vCPU-minutes."]}}